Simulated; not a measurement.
{"formula": "BaMgGe", "space_group": "P4/nmm", "property": "Seebeck coefficient against doping and temperature", "of": {"carriers": "electrons"}, "method": {"name": "Boltzmann equation at a constant relaxation time, on r²SCAN's bands with spin–orbit coupling", "program": "The DFT code and BoltzTraP2 26.3.1", "known_error": "In our tests on six undoped semimetals at 300 K, it had the wrong sign in four, and missed the measured coefficients by 9 to 177 μV/K. In later tests with the DFT code on ScAs and WSi₂, whose bands overlap by over 1 eV, it had the right signs, and missed their small coefficients by up to 7 μV/K. Our only test on a doped crystal whose bands overlap by over 0.1 eV in r²SCAN was Cu₃SbSe₄, which is really a semiconductor, and there it missed measured coefficients by up to 340 μV/K."}, "notes": ["BoltzTraP2 interpolated the bands from 458 k-points that symmetry leaves distinct, and misses further points near the edges by about 2 meV.", "Each mass is that of one parabolic band with as many electrons and the same conductivity or Seebeck coefficient. Those are of the electrons alone, and count the undoped crystal's own among them.", "The values without an axis are for grains of all orientations side by side.", "While one sign of carrier conducts, the coefficient depends on how the relaxation time changes with energy, and not on its length. The second set of values has scattering in proportion to the density of states, which in doped crystals missed measurements by more, nearly always falling short, and sometimes had the wrong sign. Among undoped semimetals it had the measured sign in CoSi, NbP, NbAs, TaAs and ScAs, but on r²SCAN's bands not in Fe₂VAl.", "Doping only moves the Fermi level in the static crystal's bands, which is crude at 10²¹ per cm³. Phonon drag and polarons are left out, and whether the crystal can be so doped or so heated isn't calculated."], "caution": "Some of these results are doubtful; see the notes after them.", "structure": {"origin_choice": 2, "cell": {"a": 4.675, "c": 7.899}, "sites": [["Ba", "2c", 0.25, 0.25, 0.3379], ["Mg", "2a", 0.75, 0.25, 0], ["Ge", "2c", 0.25, 0.25, 0.795]], "relaxed_in": "r²SCAN", "starting_structure": "a measured one from the Crystallography Open Database"}, "values": {"net_doping_per_cm3": [1e+18, 1e+19, 1e+20, 1e+21], "seebeck_coefficient_microvolt_per_K": {"300 K": [14, 14, 11, -18], "600 K": [24, 23, 16, -39], "900 K": [28, 27, 17, -57]}, "seebeck_coefficient_with_scattering_by_density_of_states_microvolt_per_K": {"300 K": [7, 7, 2, 16], "600 K": [4, 4, -3, 17], "900 K": [0, 0, -4, 16]}, "seebeck_coefficient_by_axis_microvolt_per_K": {"a": {"300 K": [18, 18, 15, -18], "600 K": [32, 31, 23, -39], "900 K": [39, 38, 28, -54]}, "c": {"300 K": [-10, -10, -10, -18], "600 K": [-24, -24, -24, -42], "900 K": [-40, -40, -41, -67]}}, "conductivity_over_relaxation_time_1e18_per_ohm_m_s": {"300 K": [25, 25, 23, 41], "600 K": [26, 26, 25, 41], "900 K": [28, 28, 27, 40]}, "conductivity_over_relaxation_time_by_axis_1e18_per_ohm_m_s": {"a": {"300 K": [32, 32, 29, 50], "600 K": [33, 33, 31, 49], "900 K": [36, 36, 34, 48]}, "c": {"300 K": [11, 11, 11, 22], "600 K": [11, 11, 11, 23], "900 K": [11, 11, 12, 23]}}, "undoped_seebeck_coefficient_microvolt_per_K": {"300 K": 14, "600 K": 24, "900 K": 28}, "undoped_seebeck_coefficient_with_scattering_by_density_of_states_microvolt_per_K": {"300 K": 7, "600 K": 4, "900 K": 0}, "undoped_seebeck_coefficient_by_axis_microvolt_per_K": {"a": {"300 K": 18, "600 K": 32, "900 K": 39}, "c": {"300 K": -10, "600 K": -24, "900 K": -40}}, "undoped_conductivity_over_relaxation_time_1e18_per_ohm_m_s": {"300 K": 25, "600 K": 26, "900 K": 28}, "undoped_conductivity_over_relaxation_time_by_axis_1e18_per_ohm_m_s": {"a": {"300 K": 32, "600 K": 34, "900 K": 36}, "c": {"300 K": 11, "600 K": 11, "900 K": 11}}, "undoped_carriers_of_each_sign_per_cm3": {"300 K": 1.6e+20, "600 K": 1.7e+20, "900 K": 2e+20}, "fermi_level_above_the_conduction_band_bottom_eV": {"300 K": [0.19, 0.19, 0.23, 0.59], "600 K": [0.19, 0.2, 0.23, 0.58], "900 K": [0.2, 0.2, 0.24, 0.55]}, "conductivity_mass_in_electron_masses": {"300 K": [0.36, 0.37, 0.41, 0.69], "600 K": [0.39, 0.4, 0.43, 0.69], "900 K": [0.44, 0.44, 0.47, 0.72]}, "seebeck_mass_in_electron_masses": {"300 K": [0.33, 0.33, 0.35, 0.6], "600 K": [0.37, 0.37, 0.38, 0.67], "900 K": [0.4, 0.4, 0.41, 0.71]}, "highest_power_factor_over_relaxation_time_1e10_W_per_m_K2_s": {"300 K": 1.3, "600 K": 6.3, "900 K": 13}, "doping_at_that_power_factor_per_cm3": {"300 K": 1e+21, "600 K": 1e+21, "900 K": 1e+21}, "seebeck_coefficient_at_that_power_factor_microvolt_per_K": {"300 K": -18, "600 K": -39, "900 K": -57}, "overlap_of_these_bands_eV": 0.34}, "ground_state": {"method": "r²SCAN", "program": "dft", "energy_above_hull_meV_per_atom": 0, "magnetic_order": "none"}, "notes_on_the_results": {"notes": ["The undoped crystal's own electrons and holes change the coefficient by 10 μV/K or more up to 10²⁰ per cm³ at 300 K, up to 10²⁰ at 600 K and up to 10²⁰ at 900 K, and the second set's often at heavier doping and lower temperature too. Those values, of which some even have their sign reversed, hang on the overlap, and on giving electrons and holes the same relaxation time. r²SCAN can close a real gap. HSE06 gives these bands no gap.", "The bands have an overlap of 0.34 eV, against an overlap of 0.42 eV without spin–orbit coupling. A narrow gap or an overlap can change much with the method, and these results with it.", "Within 0.3 eV of their bottom, the conduction bands have minima at a point near k = (0.06, 0.05, 0) (4 valleys). Here k is in the reciprocal axes of the conventional cell. Valleys with a barrier of under 15 meV between them count as one.", "If the real crystal has a gap, even HSE06 may leave it too narrow or closed, since the structure was relaxed without one, which can move the bonds that set it.", "The undoped values hang on the overlap, and the coefficient above all on the assumption that electrons and holes have the same relaxation time.", "The highest power factor is sought among the dopings of 10¹⁷ to 10²¹ per cm³ that give the coefficient the carriers' own sign, and leave the Fermi level within 0.5 eV of the overlap. At 300, 600 and 900 K it is still rising at one of those limits. At 300, 600 and 900 K its coefficient is under 100 μV/K in size, so the carriers' own conduction of heat would leave a poor thermoelectric.", "The remaining notes are on the crystal's structure and ground state.", "Learned potentials relaxed some other structures of this formula and put them higher, and DFT didn't calculate them, so one may still be lower."]}, "run_times": {"this_property": ["r²SCAN+SOC single point with band energies, 4 runs (6 atoms, 294 k-points): from 8 s (bands at 66 k-points) to 31 s (bands at 257 k-points) on 16 vCPUs (AMD EPYC), summing to 72 s.", "BoltzTraP2, band interpolation and Boltzmann transport (6 atoms, 8 bands, 458 irreducible k-points): 14 s on 4 vCPUs (Intel Xeon).", "BoltzTraP2, band interpolation and search for valleys (6 atoms, 8 bands, 458 irreducible k-points): 11 s on 4 vCPUs (Intel Xeon).", "Together these used 21 vCPU-minutes."]}}